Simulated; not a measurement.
{"formula": "C14H11ErN2O11", "space_group": "P-1", "property": "band gap under pressure", "method": {"name": "r²SCAN+rVV10, from cells of slightly less and more volume with the shape and atoms relaxed, at 0 K", "program": "our DFT code", "known_error": "In our tests of r²SCAN on nine mostly stiff crystals without moments, the gap's dE/d ln V was on average 1.0 eV from the measured one and its dE/dP 7 meV per GPa, though a soft crystal's error per GPa can be many times that; none of those tests used our PAW files with 4f in the core."}, "notes": ["Its molecules, chains or layers are only weakly bound to one another, so the modulus, and any slope per GPa, is rough.", "With 4f held in the core, the band edges are those of the other electrons, and the real crystal may have a 4f level between them.", "The remaining notes are on the crystal's structure and ground state.", "Er is calculated as trivalent, with its 4f electrons held in the core, so their moment and levels are left out. Its PAW file is pslibrary's, regenerated with an added f projector that was set by agreement with VASP.", "The gap in r²SCAN+rVV10 is usually too narrow, but the 4f levels that are left out, above all Pr's and Tb's, can really lie inside a wide gap, and make the real one narrower still."], "caution": "Some of these results are doubtful; see the notes after them.", "values": {"gap_slope_with_pressure_meV_per_GPa": -46.2, "gap_slope_with_log_volume_eV": 1.1, "least_direct_gap_slope_with_log_volume_eV": 0.6, "hydrostatic_bulk_modulus_GPa": 23.7}, "structure": {"cell": {"a": 9.093, "b": 9.064, "c": 9.108, "alpha": 87.72, "beta": 86.6, "gamma": 86.47}, "sites": [["N", "2i", 0.124, 0.3664, 0.2689], ["N", "2i", 0.1694, 0.6236, 0.1486], ["H", "2i", 0.0226, 0.9409, 0.5874], ["H", "2i", 0.1019, 0.0378, 0.8145], ["H", "2i", 0.1587, 0.99, 0.0784], ["H", "2i", 0.2508, 0.8041, 0.6745], ["H", "2i", 0.3011, 0.1967, 0.9474], ["H", "2i", 0.329, 0.4858, 0.4616], ["H", "2i", 0.399, 0.1277, 0.0634], ["H", "2i", 0.4084, 0.1807, 0.6707], ["H", "2i", 0.3955, 0.635, 0.4001], ["H", "2i", 0.3911, 0.899, 0.4361], ["H", "2i", 0.5061, 0.8031, 0.5334], ["Er", "2i", 0.368, 0.4187, 0.1489], ["C", "2i", 0.0012, 0.4487, 0.2393], ["C", "2i", 0.0181, 0.8326, 0.6404], ["C", "2i", 0.0239, 0.1323, 0.8267], ["C", "2i", 0.0311, 0.6052, 0.2008], ["C", "2i", 0.0684, 0.2712, 0.7792], ["C", "2i", 0.1158, 0.2303, 0.3286], ["C", "2i", 0.1181, 0.8838, 0.114], ["C", "2i", 0.137, 0.6141, 0.7499], ["C", "2i", 0.1445, 0.7557, 0.6859], ["C", "2i", 0.2118, 0.7575, 0.1059], ["C", "2i", 0.2135, 0.2781, 0.6955], ["C", "2i", 0.261, 0.1522, 0.3644], ["C", "2i", 0.2735, 0.5467, 0.8174], ["C", "2i", 0.3666, 0.7635, 0.0393], ["O", "2i", 0.2321, 0.364, 0.5905], ["O", "2i", 0.2552, 0.4539, 0.9225], ["O", "2i", 0.2574, 0.0308, 0.4329], ["O", "2i", 0.3065, 0.1887, 0.0537], ["O", "2i", 0.3137, 0.1786, 0.7406], ["O", "2i", 0.3579, 0.5417, 0.3724], ["O", "2i", 0.3764, 0.2198, 0.3247], ["O", "2i", 0.3943, 0.5949, 0.7697], ["O", "2i", 0.4027, 0.8785, 0.9738], ["O", "2i", 0.4487, 0.6428, 0.0518], ["O", "2i", 0.4616, 0.8103, 0.4365]], "relaxed_in": "r²SCAN+rVV10", "starting_structure": "a measured one from the Crystallography Open Database"}, "ground_state": {"method": "r²SCAN+rVV10", "program": "our DFT code", "energy_above_hull_meV_per_atom": 158, "band_gap_eV": 3.01, "magnetic_order_without_4f_moments": "none"}, "notes_on_the_results": {"notes": ["With 2% less and more volume (steps of 0.02 in ln V), and the shape and atoms relaxed, the pressure changes by +0.51 and −0.44 GPa, which is a bulk modulus of 23.7 GPa. Each 1% of volume changes a by 0.07%, b by 0.42% and c by 0.54%, and the angles too.", "The r²SCAN+rVV10 gap changes by −23 meV when squeezed and by +21 meV when stretched, so dE/d ln V is 1.10 eV and dE/dP is −46.2 meV per GPa.", "The least direct gap changes by −15 meV when squeezed and by +9 meV when stretched, so its dE/d ln V is 0.60 eV and its dE/dP is −25.3 meV per GPa. The two sides differ, so that slope is rough.", "A slope of under 1 eV in the volume is within the method's error, so even its sign is unsure.", "The remaining notes are on the crystal's structure and ground state.", "Its volume ends 6% smaller than in the measured structure from which it began. The calculation leaves out thermal and zero-point expansion."]}, "run_times": {"this_property": ["Our DFT code, r²SCAN+rVV10 relaxation in a fixed cell, 11 runs (78 atoms, 48 k-points): from 48 s (1 step) to 3.9 min (10 steps) on 16 vCPUs, summing to 23 min.", "Our DFT code, r²SCAN+rVV10 single point with band energies, 3 runs (78 atoms, 16 k-points, bands at 57 k-points): 29 to 60 s each on 16 vCPUs, summing to 2.5 min.", "Together these used 6.9 vCPU-hours."]}}